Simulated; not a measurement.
{"formula": "La2Ru2Cu", "space_group": "Immm", "property": "Mössbauer parameters", "of": {"nucleus": "99Ru"}, "method": {"name": "r²SCAN", "program": "dft", "known_error": "In our tests its isomer shifts missed 11 measured ones by 0.06 mm/s on average, of a range of 1.9."}, "notes": ["The parameters are for atoms at rest. Velocities are for the γ ray of 89.4 keV. The coupling is eQVzz, for the excited level's tabulated quadrupole moment Q of +231 mb (Stone, IAEA, INDC(NDS)-0833, 2021).", "The isomer shift is against Ru metal, from the density at the nucleus by a straight line that is fitted to the measured shifts of 11 sites. Four of those are complex ions, which we calculated in salts of our own choice. We haven't compared this nucleus's calculated couplings with measured ones.", "Where the asymmetry is near 1, the signs and Vzz's axis say little."], "caution": "The crystal's structure or ground state is in some doubt; see the notes after the results.", "structure": {"cell": {"a": 4.494, "b": 5.587, "c": 8.352}, "sites": [["La", "4i", 0, 0, 0.2858], ["Ru", "4g", 0, 0.2601, 0], ["Cu", "2b", 0, 0.5, 0.5]], "relaxed_in": "r²SCAN", "starting_structure": "a calculated one from the Alexandria database"}, "values": {"sites": {"Ru": {"isomer_shift_mm_per_s": 0.05, "quadrupole_coupling_mm_per_s": 0.5, "Vzz_1e21_V_per_m2": 6.48, "asymmetry": 0.98}}}, "ground_state": {"method": "r²SCAN", "program": "dft", "energy_above_hull_meV_per_atom": 54, "magnetic_order": "none"}, "notes_on_the_results": {"notes": ["At Ru the asymmetry is so near 1 that the quadrupole coupling and Vzz have no sign.", "By Löwdin's projections, Ru's d orbitals hold 7.50 electrons, and dxy + dx²−y² − (dxz + dyz)/2 − dz² is −0.29, with z along the axis of Vzz. These counts move charge from anions to cations, so they compare only between sites with like neighbours, and to about 0.03 electron. A positive imbalance makes Vzz more positive, but uneven p orbitals, which aren't counted, often outweigh it.", "The remaining notes are on the crystal's structure and ground state.", "Started from a learned potential's guess instead, DFT relaxes the crystal into another form, with space group Immm and 21.50 Å³ per atom, which is 15 meV per atom lower, and which the energy above the hull doesn't count."]}, "run_times": {"this_property": ["r²SCAN single point with electric field gradients (5 atoms, 3,888 k-points): 15 s on 16 vCPUs (AMD EPYC).", "r²SCAN single point with electric field gradients (5 atoms, 1,728 k-points): 31 s on 4 vCPUs (Intel Xeon).", "r²SCAN single point (5 atoms, 864 k-points): 21 s on 4 vCPUs (Intel Xeon).", "Together these used 7.5 vCPU-minutes."]}}